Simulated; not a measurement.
{"formula": "CoAl4", "space_group": "Cmmm", "property": "orbital make-up of the electronic states", "method": {"name": "r²SCAN, with Löwdin's projections of the states", "program": "our DFT code", "known_error": "In our tests on 61 crystals, our DFT code and VASP agreed within 0.05 eV on a centre and 1 point on a share nine times in ten, but another choice of orbitals often changes a share by 10 to 60% of itself, and typically moves a centre by 0.1 eV, or by 0.3 for an early metal's d and 0.7 for a metal's p."}, "notes": ["Our DFT code projects the states on free atoms' orbitals, made orthogonal by Löwdin's method, and our own script averages over energy, so counts and shares are approximate.", "A shell's centre is the mean energy of the middle 80% of its filled states, over all its element's atoms, and its marks are the means around their 10% and 90% points. Its count includes its share of the bonds, so a formally empty shell has one too.", "Energies are from the Fermi level, and states are counted down to −12 eV, or −17 for Al 3p. A shell may have gaps between its marks, so its centre is a mean and needn't be a level. Weight in a distant band can pull a mark far out, and the centre too.", "Densities of states are of both spins, and are converged to about 5%, except beside narrow peaks and in dips. Those at the Fermi level are averaged over about 0.1 eV, so beside a steep edge they take in its tail.", "The rest of the states lies in shells that aren't named, such as most elements' outer s, or in no orbital, as between the atoms. Most metals' empty p shells aren't projected on, so their neighbours' counts and shares take in part of that weight.", "The remaining notes are on the crystal's structure and ground state.", "r²SCAN puts the magnetic metals Cr, Fe and Co too low in energy beside many of their compounds, so one that has been made can seem unstable, most of all where that element is among its competing phases."], "values": {"filled_shells": {"Co 3d": {"electrons_per_atom": 8.1, "centre_eV": -1.92, "lower_mark_eV": -3.5, "upper_mark_eV": -0.9}, "Al 3p": {"electrons_per_atom": 2.1, "centre_eV": -4.06, "lower_mark_eV": -8.4, "upper_mark_eV": -0.8}}, "states_at_the_fermi_level_per_eV_per_atom": 0.2, "mean_states_per_eV_per_atom_in_ranges_from_the_fermi_level": {"−1.5 to 0 eV": 0.58, "−0.3 to 0 eV": 0.3, "0 to 0.3 eV": 0.17, "0 to 1.5 eV": 0.3}, "shares_at_the_fermi_level_percent": {"Al 3p": 58, "Co 3d": 25, "the rest": 17}, "states_at_the_fermi_level_per_eV_per_atom_of_its_element": {"Co 3d": 0.26, "Al 3p": 0.15}}, "structure": {"cell": {"a": 4.012, "b": 8.909, "c": 4.178}, "sites": [["Co", "2a", 0, 0, 0], ["Al", "4i", 0, 0.3522, 0], ["Al", "4j", 0, 0.1422, 0.5]], "relaxed_in": "r²SCAN", "starting_structure": "a calculated one from the Alexandria database"}, "ground_state": {"method": "r²SCAN", "program": "our DFT code", "energy_above_hull_meV_per_atom": 72, "magnetic_order": "none"}, "notes_on_the_results": {"notes": ["Within 1.5 eV of the Fermi level the density of states, per eV and atom and averaged over about 0.1 eV, is highest (0.98) at the lower end of that range. Within 1.5 eV of the Fermi level it is lowest (0.17) at +0.20 eV."]}, "run_times": {"this_property": ["Our DFT code, r²SCAN single point with density of states (5 atoms, 900 k-points, 5,184-point k-mesh for the density of states): 12 s on 16 vCPUs (AMD EPYC)."]}}